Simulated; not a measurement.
{"formula": "RhPb2", "space_group": "I4/mcm", "property": "orbital make-up of the electronic states", "method": {"name": "r²SCAN, with Löwdin's projections of the states", "program": "our DFT code", "known_error": "In our tests on 61 crystals, our DFT code and VASP agreed within 0.05 eV on a centre and 1 point on a share nine times in ten, but another choice of orbitals often changes a share by 10 to 60% of itself, and typically moves a centre by 0.1 eV, or by 0.3 for an early metal's d and 0.7 for a metal's p."}, "notes": ["Our DFT code projects the states on free atoms' orbitals, made orthogonal by Löwdin's method, and our own script averages over energy, so counts and shares are approximate.", "A shell's centre is the mean energy of the middle 80% of its filled states, over all its element's atoms, and its marks are the means around their 10% and 90% points. Its count includes its share of the bonds, so a formally empty shell has one too.", "Energies are from the Fermi level, and states are counted down to −12 eV, or −17 for Pb 6s and Pb 6p. A shell may have gaps between its marks, so its centre is a mean and needn't be a level. Weight in a distant band can pull a mark far out, and the centre too.", "Densities of states are of both spins, and are converged to about 5%, except beside narrow peaks and in dips. Those at the Fermi level are averaged over about 0.1 eV, so beside a steep edge they take in its tail.", "The rest of the states lies in shells that aren't named, such as most elements' outer s, or in no orbital, as between the atoms. Most metals' empty p shells aren't projected on, so their neighbours' counts and shares take in part of that weight.", "These states are calculated without spin–orbit coupling, which would split Pb 6p."], "structure": {"cell": {"a": 6.722, "c": 5.886}, "sites": [["Rh", "4a", 0, 0, 0.25], ["Pb", "8h", 0.1657, 0.6657, 0]], "relaxed_in": "r²SCAN", "starting_structure": "a measured one from the Crystallography Open Database"}, "values": {"filled_shells": {"Rh 4d": {"electrons_per_atom": 8.5, "centre_eV": -2.21, "lower_mark_eV": -3.9, "upper_mark_eV": -0.9}, "Pb 6s": {"electrons_per_atom": 1.6, "centre_eV": -8.53, "lower_mark_eV": -10.9, "upper_mark_eV": -3.5}, "Pb 6p": {"electrons_per_atom": 2.3, "centre_eV": -3.27, "lower_mark_eV": -8.5, "upper_mark_eV": -0.7}}, "states_at_the_fermi_level_per_eV_per_atom": 0.49, "mean_states_per_eV_per_atom_in_ranges_from_the_fermi_level": {"−1.5 to 0 eV": 0.85, "−0.3 to 0 eV": 0.5, "0 to 0.3 eV": 0.56, "0 to 1.5 eV": 0.47}, "shares_at_the_fermi_level_percent": {"Rh 4d": 43, "Pb 6p": 41, "Pb 6s": 11, "the rest": 5}, "states_at_the_fermi_level_per_eV_per_atom_of_its_element": {"Rh 4d": 0.64, "Pb 6s": 0.08, "Pb 6p": 0.3}}, "ground_state": {"method": "r²SCAN", "program": "our DFT code", "energy_above_hull_meV_per_atom": 13, "magnetic_order": "none"}, "notes_on_the_results": {"notes": ["Within 1.5 eV of the Fermi level the density of states, per eV and atom and averaged over about 0.1 eV, is highest (1.39) at −1.25 eV. Within 1.5 eV of the Fermi level it is lowest (0.40) at +0.90 eV."]}, "run_times": {"this_property": ["Our DFT code, r²SCAN single point with density of states (6 atoms, 8×8×8 k-mesh, 15×15×15 k-mesh for the density of states): 12 s on 16 vCPUs (AMD EPYC)."]}}